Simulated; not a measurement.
{"formula": "CaRu2Zn3", "space_group": "P6/mmm", "property": "plasma frequency and Fermi velocity", "method": {"name": "r²SCAN", "program": "The DFT code and BoltzTraP2 26.3.1", "known_error": "In our tests on 28 metals, its plasma frequencies missed the measured ones by 13% in the median and were mostly too high, most of all in the magnets Fe and FeSn, at 1.7 and 2.6 times the measured."}, "notes": ["BoltzTraP2 interpolated the bands from 432 irreducible k-points. The sums over the Fermi surface are at 300 K, without spin–orbit coupling. The plasma frequency is Drude's, unscreened. All electrons are taken to have one mean free path λ, which isn't calculated. Correlations that make electrons heavier are left out."], "structure": {"cell": {"a": 5.246, "c": 4.165}, "sites": [["Ca", "1a", 0, 0, 0], ["Ru", "2c", "1/3", "2/3", 0], ["Zn", "3g", 0.5, 0, 0.5]], "relaxed_in": "r²SCAN", "starting_structure": "a calculated one from the Alexandria database"}, "values": {"plasma_frequency_eV": 4.31, "rms_fermi_velocity_1e5_m_per_s": 5.91, "resistivity_times_mean_free_path_1e-16_ohm_m2": 16.8, "lowest_plasma_frequency_eV": 2.59, "highest_plasma_frequency_eV": 6.5, "resistivity_times_mean_free_path_along_best_axis_1e-16_ohm_m2": 8.03, "resistivity_times_mean_free_path_along_worst_axis_1e-16_ohm_m2": 37.1}, "ground_state": {"method": "r²SCAN", "program": "dft", "energy_above_hull_meV_per_atom": 69, "magnetic_order": "none"}, "notes_on_the_results": {"notes": ["The plasma frequency is 2.59 eV in the ab plane and 6.50 along c, with a root mean square of 4.31. On their own k-mesh, these sums have 0.34 states per eV and atom at the Fermi level.", "The resistivity times λ is 37.1 × 10⁻¹⁶ Ω m² in the ab plane and 8.03 along c, with a harmonic mean of 16.8."]}, "run_times": {"this_property": ["r²SCAN single point with band energies, 4 runs (6 atoms, 640 k-points): from 10 s (bands at 72 k-points) to 19 s (bands at 320 k-points) on 4 vCPUs (AMD EPYC), summing to 53 s.", "r²SCAN single point with band energies (6 atoms, 640 k-points, bands at 432 k-points): 9 s on 16 vCPUs (AMD EPYC).", "BoltzTraP2, band interpolation and Boltzmann transport, 3 runs (6 atoms, 6 bands): from 6 s (72 irreducible k-points) to 8 s (432 irreducible k-points) on 4 vCPUs (AMD EPYC), summing to 20 s.", "Together these used 7.3 vCPU-minutes."]}}